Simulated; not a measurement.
{"formula": "CoPO4", "space_group": "Pna2_1", "property": "magnetic ordering temperature, exchange couplings and magnons", "method": {"name": "r²SCAN+U (U = 2.3 eV on Co) fit to collinear orders' energies, with a classical Monte Carlo", "program": "The DFT code and UppASD 6.0.2", "known_error": "On oxides and fluorides with a U it was mostly too low, and came within a quarter of the measured ordering temperature for 7 of 9 in our first test but only 1 of 11 in a second, where it gave 0.1 to 2 times the measured one, and it was far too high for a ferromagnetic iodide."}, "notes": ["The couplings are from the energies of collinear orders, with the relaxed crystal held. 15 runs were made, in cells of up to 48 atoms. The k-meshes have 16 to 36 points.", "The magnons are from linear spin-wave theory without anisotropy.", "The Curie–Weiss temperature is much rougher than an ordering temperature, and can have the wrong sign where couplings compete.", "A coupling's neighbours are the number of such pairs that an atom of its first site has, on average.", "With the same couplings, quantum spins S would have mean-field and Curie–Weiss temperatures (S + 1)/S times as large as these classical ones.", "With a U the couplings and magnons may still be too strong. Classical spins order too low, which can hide that in the temperature.", "The remaining notes are on the crystal's structure and ground state.", "In our tests on oxides, the gap in r²SCAN with a U missed measured ones by 0.5 eV on average, and was about as often too wide as too narrow.", "r²SCAN+U can choose the wrong magnetic order, or give one to a crystal that really has none."], "caution": "The crystal's structure or ground state is in some doubt; see the notes after the results.", "values": {"neel_temperature_K": 47, "mean_field_temperature_K": 68, "curie_weiss_temperature_K": -88, "model_keeps_the_order": true, "magnon_bandwidth_meV": 10, "fastest_magnon_speed_km_per_s": 5.1, "slowest_magnon_speed_km_per_s": 2.6, "mean_spins_with_what_they_induce_μB": {"Co": 4.0}, "chief_couplings": [{"pair": "Co–Co", "distance_Å": 4.65, "neighbours": 2, "spins": "opposed", "J_meV": -2.9}, {"pair": "Co–Co", "distance_Å": 4.65, "neighbours": 2, "spins": "opposed", "J_meV": -0.15}, {"pair": "Co–Co", "distance_Å": 4.91, "neighbours": 2, "spins": "opposed", "J_meV": -3.3}, {"pair": "Co–Co", "distance_Å": 5.08, "neighbours": 2, "spins": "parallel", "J_meV": -0.2}, {"pair": "Co–Co", "distance_Å": 5.28, "neighbours": 2, "spins": "parallel", "J_meV": -1.06}, {"pair": "Co–Co", "distance_Å": 5.72, "neighbours": 2, "spins": "opposed", "J_meV": -3.7}]}, "structure": {"cell": {"a": 10.43, "b": 5.08, "c": 6.657}, "sites": [["Co", "4a", 0.1527, 0.1667, 0], ["P", "4a", 0.0963, 0.6687, 0.2552], ["O", "4a", 0.0433, 0.2516, 0.7942], ["O", "4a", 0.1028, 0.3708, 0.2166], ["O", "4a", 0.1448, 0.8126, 0.0669], ["O", "4a", 0.1769, 0.7346, 0.4423]], "relaxed_in": "r²SCAN+U (U = 2.3 eV on Co)", "starting_structure": "a calculated one from the Materials Project"}, "ground_state": {"method": "r²SCAN+U", "program": "dft", "energy_above_hull_meV_per_atom": 68, "magnetic_order": "antiferromagnetic"}, "notes_on_the_results": {"notes": ["They are fitted to E = −Σ J e·e over pairs of unit vectors, so a positive J favours parallel spins. There are 7 couplings, out to 6.7 Å, which take in those of longer bonds. Of the couplings, 1 is too small to tell from none, and taken as none. The fit misses the energies by 0.03 meV per spin, where those energies span 20 meV per spin.", "All of one atom's couplings add up to: Co +17.6 meV. In such a sum each counts as positive where it favours this order. In the model, parallel spins lie 20 meV per spin above this order, with the structure held.", "In the model this order is stable against every small turn, so no spiral, canting or other order lies lower.", "The remaining notes are on the crystal's structure and ground state.", "Another structure of this formula, one from the Materials Project in space group Cmcm, lies 53 meV per atom below the crystal.", "Another structure of this formula, one from the Materials Project in space group Pnma, lies 46 meV per atom below the crystal."]}, "run_times": {"this_property": ["r²SCAN+U single point, 14 runs (spin-polarised): from 13 s (24 atoms, 36 k-points) to 27 s (48 atoms, 16 k-points) on 16 vCPUs (AMD EPYC), summing to 4.7 min.", "r²SCAN+U single point (24 atoms, 36 k-points, spin-polarised): 31 s on 4 vCPUs (AMD EPYC).", "UppASD, classical Heisenberg Monte Carlo temperature scan with the model's ground state and spin waves (4 spins and 24 couplings per cell, supercells of some thousands of spins): 25 s on 16 vCPUs (AMD EPYC).", "Together these used 83 vCPU-minutes."]}}